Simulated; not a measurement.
{"formula": "BaLaAg5Al5", "space_group": "Pmmm", "property": "orbital make-up of the electronic states", "method": {"name": "r²SCAN, with Löwdin's projections of the states", "program": "our DFT code", "known_error": "In our tests on 61 crystals, our DFT code and VASP agreed within 0.05 eV on a centre and 1 point on a share nine times in ten, but another choice of orbitals often changes a share by 10 to 60% of itself, and typically moves a centre by 0.1 eV, or by 0.3 for an early metal's d and 0.7 for a metal's p."}, "notes": ["Our DFT code projects the states on free atoms' orbitals, made orthogonal by Löwdin's method, and our own script averages over energy, so counts and shares are approximate.", "A shell's centre is the mean energy of the middle 80% of its filled states, over all its element's atoms, and its marks are the means around their 10% and 90% points. Its count includes its share of the bonds, so a formally empty shell has one too.", "Energies are from the Fermi level, and states are counted down to −12 eV, or −17 for Ba 5p, La 5d and Al 3p. A shell may have gaps between its marks, so its centre is a mean and needn't be a level. Weight in a distant band can pull a mark far out, and the centre too.", "Densities of states are of both spins, and are converged to about 5%, except beside narrow peaks and in dips. Those at the Fermi level are averaged over about 0.1 eV, so beside a steep edge they take in its tail.", "The rest of the states lies in shells that aren't named, such as most elements' outer s, or in no orbital, as between the atoms. Most metals' empty p shells aren't projected on, so their neighbours' counts and shares take in part of that weight.", "The empty d shell of Ba is projected on for the shares, and not for the counts.", "The d shells of Ba and La are wide enough to take in part of the neighbours' states, so their weight in the filled states and at the Fermi level can be too high.", "The f shell of La is empty in the free atom, so its count is mixed in from other states, and its weight in the filled states and at the Fermi level depends much on the projection.", "These states are calculated without spin–orbit coupling, which would split Ba 5p."], "structure": {"cell": {"a": 4.475, "b": 5.648, "c": 9.875}, "sites": [["Ba", "1a", 0, 0, 0], ["La", "1g", 0, 0.5, 0.5], ["Ag", "1d", 0.5, 0, 0.5], ["Ag", "2q", 0, 0, 0.3244], ["Ag", "2r", 0, 0.5, 0.1694], ["Al", "1f", 0.5, 0.5, 0], ["Al", "4v", 0.5, 0.2579, 0.2631]], "relaxed_in": "r²SCAN", "starting_structure": "a calculated one, made by putting other elements into a structure from the Materials Project or the Crystallography Open Database and relaxing it with the learned potential PET-OMat"}, "values": {"filled_shells": {"Ba 5p": {"electrons_per_atom": 6.0, "centre_eV": -13.32, "lower_mark_eV": -13.4, "upper_mark_eV": -11.7}, "La 5d": {"electrons_per_atom": 2.3, "centre_eV": -2.07, "lower_mark_eV": -6.1, "upper_mark_eV": -0.3}, "La 4f": {"electrons_per_atom": 0.1, "centre_eV": -1.85, "lower_mark_eV": -5.7, "upper_mark_eV": -0.1}, "Ag 4d": {"electrons_per_atom": 9.7, "centre_eV": -5.42, "lower_mark_eV": -6.3, "upper_mark_eV": -4.4}, "Al 3p": {"electrons_per_atom": 2.6, "centre_eV": -2.8, "lower_mark_eV": -6.8, "upper_mark_eV": -0.5}}, "states_at_the_fermi_level_per_eV_per_atom": 0.38, "mean_states_per_eV_per_atom_in_ranges_from_the_fermi_level": {"−1.5 to 0 eV": 0.47, "−0.3 to 0 eV": 0.39, "0 to 0.3 eV": 0.33, "0 to 1.5 eV": 0.33}, "shares_at_the_fermi_level_percent": {"Al 3p": 46, "La 5d": 18, "Ba 5d": 10, "Ag 4d": 6, "La 4f": 2, "the rest": 18}, "states_at_the_fermi_level_per_eV_per_atom_of_its_element": {"Ba 5d": 0.47, "La 5d": 0.83, "La 4f": 0.099, "Ag 4d": 0.051, "Al 3p": 0.42}}, "ground_state": {"method": "r²SCAN", "program": "our DFT code", "energy_above_hull_meV_per_atom": 40, "magnetic_order": "none"}, "notes_on_the_results": {"notes": ["Within 1.5 eV of the Fermi level the density of states, per eV and atom and averaged over about 0.1 eV, is highest (0.56) at −0.90 eV. It stays above half of that from −2.73 to +0.42 eV, which reaches beyond those 1.5 eV. Within 1.5 eV of the Fermi level it is lowest (0.25) at +0.60 eV."]}, "run_times": {"this_property": ["Our DFT code, r²SCAN single point with density of states, 2 runs (12 atoms, 224 k-points, 1,260-point k-mesh for the density of states): 34 to 39 s each on 16 vCPUs (AMD EPYC).", "Of these, the runs added for the analysis of the shells (methods run: r²SCAN) used 9.1 vCPU-minutes.", "Of these, the runs added for the analysis of the Fermi level (methods run: r²SCAN) used 10 vCPU-minutes.", "A calculation may also rest on runs that weren't added for it."]}}